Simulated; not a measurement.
{"formula": "FrMgAlF6", "space_group": "Imma", "property": "relaxed structure and formation energy", "method": {"name": "r²SCAN", "program": "dft", "known_error": "On oxides and halides in our tests, it missed measured formation enthalpies by 0.07 eV per atom and volumes by 1% on average."}, "notes": ["A learned potential took the relaxation's first steps, and DFT finished it. No distortion of lower symmetry was looked for, except any that an order of spins or orbitals brings, so the crystal may be unstable against one.", "The values with spin–orbit coupling rest on a further run, with no atom moved. All the others leave it out.", "The hull is built from a list of measured and predicted phases of these elements, in the same method. Most of those were relaxed by a learned potential and then loosely by DFT, which in a few left the potential's cell as it was.", "A label such as F1 counts that element's sites, in the structure's order.", "Our list of phases has no other structure of this formula, so none was compared.", "Nearly all the compounds of Fr from which the hull is built are copies of like elements' compounds, so a missing competing phase is likelier than usual.", "Francium has no stable isotope, so this crystal is radioactive.", "The gap of a halide in r²SCAN is typically 25 to 35% too narrow, by our tests."], "values": {"formation_energy_eV_per_atom": -3.74, "energy_above_hull_meV_per_atom": 0, "band_gap_eV": 7.77, "gap_is_direct": false, "least_direct_gap_eV": 7.89, "density_g_per_cm3": 5.0, "volume_Å3_per_atom": 14.32, "magnetic_order": "none", "formation_energy_with_spin_orbit_eV_per_atom": -3.739, "band_gap_with_spin_orbit_eV": 7.74, "least_direct_gap_with_spin_orbit_eV": 7.74, "dimensions_of_bonding": 3, "is_polar": false, "nearest_neighbours_Å": {"Al–F": 1.79, "Mg–F": 1.95, "Fr–F": 3.05}, "neighbours": {"Fr": "12 F at 3.05 to 3.56 Å [6 more F at 3.69 to 3.70 Å]", "Mg": "6 F (2 at 1.95 and 4 at 2.00 Å) [MgF₆ octahedron]", "Al": "6 F (4 at 1.79 and 2 at 1.84 Å) [AlF₆ octahedron]", "F1": "2 Al at 1.84 Å (146° apart) and 1 Fr at 3.25 Å", "F2": "2 Mg at 1.95 Å (135° apart) and 3 Fr (1 at 3.05 and 2 at 3.56 Å)", "F3": "1 Al at 1.79 Å, 1 Mg at 2.00 Å and 2 Fr at 3.15 and 3.56 Å"}, "shortest_distances_of_other_pairs_Å": {"Al–Al": 3.53, "Mg–Al": 3.57, "Mg–Mg": 3.62}, "lowest_mixture_of_other_formulas": [{"formula": "FrAlF4", "space_group": "Pnma", "share_of_atoms": 0.667, "formation_energy_eV_per_atom": -3.622, "structure_is_by_analogy": true}, {"formula": "MgF2", "space_group": "P4_2/mnm", "share_of_atoms": 0.333, "formation_energy_eV_per_atom": -3.835, "structure_is_from": "the Materials Project"}], "energy_above_that_mixture_meV_per_atom": -47}, "structure": {"cell": {"a": 7.052, "b": 7.234, "c": 10.103}, "sites": [["Fr", "4e", 0, 0.25, 0.6246], ["Mg", "4a", 0, 0, 0], ["Al", "4c", 0.25, 0.25, 0.25], ["F", "4e", 0, 0.25, 0.3028], ["F", "4e", 0, 0.25, 0.9267], ["F", "16j", 0.201, 0.0742, 0.1296]], "relaxed_in": "r²SCAN", "before_relaxation": {"source": "a guess, made by putting other elements into another crystal's structure, with its cell estimated from like compounds, by learned potentials and a fit to DFT's volumes", "space_group": "Imma", "cell": {"a": 7.103, "b": 7.258, "c": 10.141}, "sites": [["Fr", "4e", 0, 0.25, 0.6235], ["Mg", "4a", 0, 0, 0], ["Al", "4c", 0.25, 0.25, 0.25], ["F", "4e", 0, 0.25, 0.3025], ["F", "4e", 0, 0.25, 0.9242], ["F", "16j", 0.2028, 0.073, 0.129]]}}, "notes_on_the_results": {"notes": ["Through its 6 F, Mg shares corners with 2 Mg (Mg–F–Mg 135°) and 4 Al. Through its 6 F, Al shares corners with 4 Mg and 2 Al (Al–F–Al 146°). That count leaves out Fr.", "The formation energy is relative to bcc Fr (a calculated form, as the solid has never been made), hcp Mg, fcc Al and F₂ molecules.", "The relaxed crystal is itself among the listed phases, one built by analogy with a form of CsMgAlF₆.", "No moments survive from a start with parallel spins.", "The band gap is indirect, from a point near k = (0.06, 0.61, 0.03) to Γ. The least direct gap lies at Γ. Here k is in the reciprocal axes of the conventional cell."]}, "run_times": {"relaxation_and_ground_state": ["The learned potential PET-MAD, first guess at the structure, which DFT may not use (18 atoms): 15 s on 4 vCPUs (AMD EPYC).", "r²SCAN single point, 3 runs (18 atoms): from 16 s (3×3×3 k-mesh) to 70 s (48 k-points, spin-polarised) on 4 vCPUs (Intel Xeon), summing to 2.0 min.", "r²SCAN relaxation (18 atoms, 48 k-points, 8 steps): 31 s on 16 vCPUs (Intel Xeon).", "r²SCAN single point with band energies (18 atoms, 48 k-points, bands at 55 k-points): 11 s on 16 vCPUs (Intel Xeon).", "r²SCAN single point with band energies (18 atoms, 48 k-points, bands at 19 k-points): 32 s on 4 vCPUs (Intel Xeon).", "r²SCAN+SOC single point with band energies (18 atoms, 3×3×3 k-mesh, bands at 12 k-points): 28 s on 16 vCPUs (AMD EPYC).", "Together these used 30 vCPU-minutes."]}}